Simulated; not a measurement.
{"formula": "SrMnO3", "space_group": "C222_1", "property": "altermagnetism and spin splitting", "method": {"name": "r²SCAN+U (U = 1.7 eV on Mn)", "program": "dft", "known_error": "Its classing of a given order agreed with a second analysis for all 137 antiferromagnets in our tests, and r²SCAN overstated the largest splitting by 40% in the one metal that we set against photoemission (Yang et al., arXiv:2405.12575)."}, "notes": ["A mean splitting is over a k-mesh with points where symmetry allows no splitting, which in our tests made it typically 5% too low, and can hide most of a small one.", "The remaining notes are on the crystal's structure and ground state.", "In our tests on oxides, the gap in r²SCAN with a U missed measured ones by 0.5 eV on average, and was about as often too wide as too narrow.", "r²SCAN+U can choose the wrong magnetic order, or give one to a crystal that really has none."], "values": {"is_altermagnet": true, "largest_spin_moment_within_a_sphere_μB": 2.51, "wave_type": "d", "mean_splitting_in_the_top_1_eV_of_filled_states_eV": 0.018, "mean_splitting_in_the_bottom_1_eV_of_empty_states_eV": 0.015, "largest_splitting_in_those_filled_states_eV": 0.103, "is_clearly_below_other_sorts_of_order": true, "best_other_order_less_best_altermagnet_meV_per_magnetic_atom": 13}, "measured": ["Measured: ordered moment 2.27 μB (4-layer polytype, for Mn, neutron powder diffraction).", "Measured: ordered moment 2.27 μB (for Mn, at a low temperature, by neutron diffraction, on a powder)."], "structure": {"cell": {"a": 5.452, "b": 9.434, "c": 9.085}, "sites": [["Sr", "4a", 0.0167, 0, 0], ["Sr", "4b", 0, 0.3359, 0.25], ["Mn", "8c", 0.0156, 0.3329, 0.887], ["O", "4a", 0.5344, 0, 0], ["O", "4b", 0, 0.8193, 0.25], ["O", "8c", 0.2153, 0.2498, 0.4867], ["O", "8c", 0.227, 0.4086, 0.7382]], "relaxed_in": "r²SCAN+U (U = 1.7 eV on Mn)", "starting_structure": "a calculated one from the Materials Project"}, "ground_state": {"method": "r²SCAN+U", "program": "dft", "energy_above_hull_meV_per_atom": 0, "magnetic_order": "antiferromagnetic"}, "notes_on_the_results": {"notes": ["In the calculated order, spins are opposed in all of the Mn–Mn pairs at 2.50 Å. The real crystal's pattern can be another.", "It is an altermagnet, of d-wave type. No translation or inversion takes one spin's atoms to the other's, but a twofold rotation does. So the two spins' bands are split, with a sign that changes across two surfaces through Γ. Of the orders that were searched, the best that isn't an altermagnet lies 13 meV per Mn higher. That compares the best order of each sort on the structure and k-points of the search's rougher runs, and so leaves out what each gains by relaxing. An order that alternates from cell to cell is no altermagnet. For each of the 5 distinct ways to double the cell, the one that is most like this order was also run, with no atom moved from this order's own relaxed structure. The lowest of those, which alternates across the (110) planes, lies 16 meV per Mn higher. The energy that is given for the best other order counts the lowest of the doubled cells too.", "The splittings leave out spin–orbit coupling, and are between each band and the same band of the other spin at its k-point. The largest splitting found in the top 1 eV of the filled states is 0.10 eV, between −0.66 and −0.56 eV from the valence top, at a point near k = (0.38, 0.37, 0.12). Bands are paired in order of energy, which understates a splitting where they cross. Here k is in the reciprocal axes of the conventional cell."]}, "run_times": {"this_property": ["r²SCAN+U single point, 6 runs (spin-polarised): from 28 s (20 atoms, 128 k-points) to 59 s (40 atoms, 64 k-points) on 16 vCPUs (AMD EPYC), summing to 4.1 min."]}}